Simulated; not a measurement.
{"formula": "PaBr2Cl", "space_group": "Imm2", "property": "magnetic ground state among collinear orders", "method": {"name": "r²SCAN+rVV10", "program": "dft", "known_error": "On compounds of Ce, Yb and the actinides in our tests, it told rightly whether a magnet has a net moment or is an antiferromagnet in 29 of 41, and gave moments to 30 of 43 that have no magnetic order. Its competing phases and elements may have used any of our builds. Put on one zero, their energies agreed within 0.13 meV per atom in nine of ten, but about one magnetic run in fifty ended in another state."}, "notes": ["The moments are spins alone, and a site's is that within a sphere whose radius is about 0.4 of its atom's shortest bond.", "The values with spin–orbit coupling rest on a further run, with no atom moved and the spins started along c. All the others leave it out.", "Few compounds of Pa have been made, so a missing competing phase is likelier than usual.", "A partly filled 5f shell has several states in r²SCAN, and a calculation can end in one that is up to 0.1 eV per atom above the lowest, with another gap and another ranking of the magnetic orders.", "The moments on protactinium are the spins alone, without the orbital moment, which opposes the spin and is usually as large or larger. The real moments on protactinium, and their order, may be quite different, or they may vanish.", "r²SCAN puts the filled 5f levels of protactinium too high and the empty ones too low, so the real gap may be much wider than r²SCAN's, as it was by 1.5 to 2 eV in our tests of three dioxides.", "With spin–orbit coupling a gap in r²SCAN+rVV10 is usually too narrow, so it needn't be nearer the real one than the gap without."], "caution": "Some of these results are doubtful; see the notes after them.", "values": {"magnetic_order": "antiferromagnetic", "kind_of_order_is_decided_in_this_method": true, "net_moment_μB_per_formula_unit": 0.0, "site_moments_μB": {"Pa": [1.46, -1.46]}, "with_spin_orbit": {"sizes_of_spin_moments_μB": {"Pa": 1.37}}, "without_it_on_the_same_k_points": {"sizes_of_spin_moments_μB": {"Pa": 1.46}}, "list_of_orders": [{"order": "the ground state's order (spins opposed in none of the Pa–Pa pairs at 3.73 Å, all at 6.24 Å and none at 6.44 Å)", "energy_meV_per_magnetic_atom": -7.5}, {"order": "spins opposed in none of the Pa–Pa pairs at 3.73 Å, 3/4 at 6.24 Å and half at 6.44 Å", "energy_meV_per_magnetic_atom": -5.9}, {"order": "spins opposed in none of the Pa–Pa pairs at 3.73 Å, half at 6.24 Å and none at 6.44 Å", "energy_meV_per_magnetic_atom": -4.4}, {"order": "spins opposed in none of the Pa–Pa pairs at 3.73 Å, half at 6.24 Å and all at 6.44 Å", "energy_meV_per_magnetic_atom": -4.1}, {"order": "parallel spins", "energy_meV_per_magnetic_atom": 0}]}, "structure": {"cell": {"a": 3.728, "b": 10.028, "c": 6.434}, "sites": [["Pa", "2a", 0, 0, 0], ["Br", "4d", 0, 0.3122, 0.3076], ["Cl", "2b", 0, 0.5, 0.8147]], "relaxed_in": "r²SCAN+rVV10", "starting_structure": "a calculated one from the Alexandria database"}, "ground_state": {"method": "r²SCAN+rVV10", "program": "dft", "energy_above_hull_meV_per_atom": 47}, "notes_on_the_results": {"notes": ["By their coarse meshes of k-points, the list's energies can be several meV off.", "The crystal's strongest bonds, judged by their lengths, formed chains before its relaxation, and now form a three-dimensional network.", "Spins are parallel out to 3.73 Å, and opposed in all of the Pa–Pa pairs at 6.24 Å and in none at 6.43 Å. The spins form alternating (010) layers, 5.0 Å apart. The pairs that Br bridges at over 140° are Pa–Br–Pa at 6.24 Å (140°), all opposed.", "This is the lowest state found from 16 collinear starts. The list's distances and energies, per Pa, are from rougher runs with fewer k-points, on the structure relaxed from parallel spins. With the two compared states relaxed and with the full k-points, this state lies 7.3 meV per Pa below parallel spins. The list leaves out further states, from −2.2 up. In the list, the state at 0 is a metal."]}}